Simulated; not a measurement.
{"formula": "Bi2Sn6Se9", "space_group": "Cmcm", "property": "electric field gradients and quadrupole couplings", "method": {"name": "r²SCAN+rVV10", "program": "dft", "known_error": "In our tests on 74 crystals, 83 quadrupole couplings of various elements lay typically 10% from the measured ones, and within 25% four times in five, though small ones can be far off."}, "notes": ["The gradients are for atoms at rest. Vzz is the tensor's principal value of largest size. A coupling is the size of eQVzz/h, for the isotope's tabulated quadrupole moment Q (Stone, IAEA, INDC(NDS)-0833, 2021, and for Bi arXiv:2503.19488). A site's number counts its element's sites in the structure's order. The gradients are calculated with harder PAW data than usual, which can change the gradients at elements other than Bi by about a tenth.", "Spin–orbit coupling is left out, which can move the gradients at and beside Bi and Sn. In our tests it moved some heavy elements' by next to nothing, and Bi's in Bi₂Se₃ by over half.", "The remaining notes are on the crystal's structure and ground state.", "Without spin–orbit coupling, the gap in r²SCAN+rVV10 of a compound of Pb, Bi or Po can be far wider than the real one, as it is in PbTe and Bi₂Te₃.", "With spin–orbit coupling a gap in r²SCAN+rVV10 is usually too narrow, so it needn't be nearer the real one than the gap without."], "caution": "Some of these results are doubtful; see the notes after them.", "structure": {"cell": {"a": 4.186, "b": 13.859, "c": 32.403}, "sites": [["Bi", "8f", 0, 0.4548, 0.117], ["Sn", "4a", 0, 0, 0], ["Sn", "4c", 0, 0.9168, 0.25], ["Sn", "8f", 0, 0.1755, 0.1745], ["Sn", "8f", 0, 0.2679, 0.5586], ["Se", "4c", 0, 0.276, 0.25], ["Se", "8f", 0, 0.0883, 0.0844], ["Se", "8f", 0, 0.1815, 0.641], ["Se", "8f", 0, 0.3628, 0.0291], ["Se", "8f", 0, 0.46, 0.6954]], "relaxed_in": "r²SCAN+rVV10", "starting_structure": "a calculated one from the Open Quantum Materials Database"}, "values": {"sites": {"Bi": {"Vzz_1e21_V_per_m2": -3.78, "asymmetry": 0.07, "Vzz_axis": "at 25° to its shortest bond (to Se)", "isotope": "209Bi", "quadrupole_coupling_size_MHz": 38.5, "highest_NQR_line_MHz": 6.42}, "Sn1": {"Vzz_1e21_V_per_m2": 0.19, "asymmetry": 0.52}, "Sn2": {"Vzz_1e21_V_per_m2": 11.1, "asymmetry": 0.14}, "Sn3": {"Vzz_1e21_V_per_m2": -1.48, "asymmetry": 0.93}, "Sn4": {"Vzz_1e21_V_per_m2": 1.24, "asymmetry": 0.14}, "Se1": {"Vzz_1e21_V_per_m2": -4.17, "asymmetry": 0.15}, "Se2": {"Vzz_1e21_V_per_m2": -7.66, "asymmetry": 0.33}, "Se3": {"Vzz_1e21_V_per_m2": -9.58, "asymmetry": 0.05}, "Se4": {"Vzz_1e21_V_per_m2": -6.84, "asymmetry": 0.04}, "Se5": {"Vzz_1e21_V_per_m2": 3.98, "asymmetry": 0.44}}}, "ground_state": {"method": "r²SCAN+rVV10", "program": "dft", "energy_above_hull_meV_per_atom": 34, "magnetic_order": "none"}, "notes_on_the_results": {"notes": ["By Löwdin's projections, Bi's p orbital along the axis of Vzz holds 0.79 electrons, and the two across it 0.79 each on average. These counts move charge from anions to cations, so they compare only between sites with like neighbours, and to about 0.03 electron. So small an imbalance says little about the gradient.", "Where the asymmetry is near 1, Vzz's sign and axis say little."]}, "run_times": {"this_property": ["r²SCAN+rVV10 single point with electric field gradients (34 atoms, 48 k-points, 800 eV cutoff): 2.4 min on 16 vCPUs (Intel Xeon).", "r²SCAN+rVV10 single point (34 atoms, 48 k-points): 86 s on 16 vCPUs (Intel Xeon).", "Together these used 61 vCPU-minutes."]}}